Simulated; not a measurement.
{"formula": "Nd3OsO7", "space_group": "Cmcm", "property": "altermagnetism and spin splitting", "method": {"name": "r²SCAN", "program": "our DFT code", "known_error": "Its classing of a given order agreed with a second analysis for all 137 antiferromagnets in our tests, so it is as sure as the calculated order and structure."}, "notes": ["The class leaves out the moments of the 4f electrons that are held in the core, and so holds only while those have no order of their own.", "The values leave out spin–orbit coupling.", "The remaining notes are on the crystal's structure and ground state.", "Nd is calculated as trivalent, with its 4f electrons held in the core, so their moment and levels are left out. Its PAW file is pslibrary's, regenerated with an added f projector that was set by agreement with VASP.", "With spin–orbit coupling a gap in r²SCAN is usually too narrow, so it needn't be nearer the real one than the gap without.", "The ground state's values with spin–orbit coupling are our DFT code's without it, plus the changes that VASP finds in r²SCAN, since our DFT code can't add it with our PAW files that hold 4f electrons in the core.", "The magnetic orders were compared without spin–orbit coupling, which is strong on Os, and can change which is lowest.", "r²SCAN can choose the wrong magnetic order, or give one to a crystal that really has none."], "caution": "The crystal's structure or ground state is in some doubt; see the notes after the results.", "values": {"is_altermagnet_without_4f_moments": false, "largest_spin_moment_within_a_sphere_without_4f_moments_μB": 1.32, "best_other_order_less_best_altermagnet_meV_per_magnetic_atom": -3.2}, "structure": {"cell": {"a": 10.956, "b": 7.461, "c": 7.547}, "sites": [["Nd", "4a", 0, 0, 0], ["Nd", "8g", 0.2238, 0.3049, 0.25], ["Os", "4b", 0, 0.5, 0], ["O", "4c", 0, 0.426, 0.25], ["O", "8g", 0.1315, 0.0271, 0.25], ["O", "16h", 0.1248, 0.314, 0.5376]], "relaxed_in": "r²SCAN", "starting_structure": "a calculated one from the Materials Project"}, "ground_state": {"method": "r²SCAN", "program": "our DFT code", "energy_above_hull_meV_per_atom": 0, "magnetic_order_without_4f_moments": "antiferromagnetic"}, "notes_on_the_results": {"notes": ["In the calculated order, spins are opposed in all of the Os–Os pairs at 3.77 Å. The real crystal's pattern can be another.", "It isn't an altermagnet, since a translation takes one spin's atoms to the other's, which makes the two spins' bands the same at every k-point. Of the orders that were searched, the best altermagnet lies 3.2 meV per Os higher. That compares the best order of each sort on the structure and k-points of the search's rougher runs, and so leaves out what each gains by relaxing.", "The remaining notes are on the crystal's structure and ground state.", "The ground state's band edges weren't searched for again with spin–orbit coupling, so its gap with that may be too wide.", "Without a U, the gap in r²SCAN of a compound with moments on an open d shell can be several times too narrow."]}}